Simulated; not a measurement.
{"formula": "LaRhO3", "space_group": "Pnma", "property": "point defect", "of": {"defect": "N on O's site", "site": ["O", "8d", 0.2004, 0.5493, 0.6951]}, "method": {"name": "r²SCAN supercell at one k-point, searched from several starting structures in PBEsol, corrected for its size, and set against HSE06's band edges", "program": "VASP 6.6.1, with our DFT code for the band edges and the permittivity, our DFT code for the search for higher spins, and pydefect 0.10.1 for the correction", "known_error": "Twenty-four acceptors' levels were 0.26 eV from measured ones on average, and mostly too deep; formation energies were 0.5 eV off for Schottky and Frenkel pairs, nearly all in halides, and a like calculation of neutral oxygen vacancies was 0.8 eV off."}, "notes": ["Charges from +1 to −1 were calculated, in a supercell of 80 atoms whose images lie 11.0 Å apart. There, at one mean-value k-point, away from Γ, VASP relaxed nine defect structures with PBEsol, and then, with r²SCAN, the best at each charge that the defect held. A relaxation stops, often at its first step in the second functional, once it is predicted to gain under 4 meV more in the first or 8 meV in the second, and that gain is counted. One that runs out of steps may have up to 50 meV left. The size correction (after Kumagai and Oba) uses a static permittivity of 21 to 22 by axis. Of two sites it is on the one that is lowest at a charge of −1, by 0.01 eV in PBEsol. Its other charges were started only there, and on another site its levels may differ.", "N₂ and O₂ are taken as no richer than at 1000 K and 1 bar, and all else is at 0 K."], "caution": "The crystal's structure or ground state is in some doubt; see the notes after the results.", "values": {"host_band_gap_eV": 2.13, "stable_charges": null, "transition_levels": [{"charges": "+1/0", "above_valence_band_eV": null, "below_conduction_band_eV": null}, {"charges": "0/-1", "above_valence_band_eV": null, "below_conduction_band_eV": null}], "formation_energy_with_fermi_level_at_valence_band_top_eV": {"+1": null, "0": null, "-1": 4.19}, "formation_energy_with_fermi_level_in_mid_gap_eV": null, "growth_for_these_energies": {"favours_the_defect": "most", "chemical_potentials_from_elements_at_0_K_eV": {"N": -1.03, "O": -1.83}, "in_equilibrium_with": ["N₂ gas at 1000 K and 1 bar", "elemental Rh", "solid La₂O₃ from the Materials Project"]}, "unpaired_electrons": {"+1": null, "0": 1, "-1": 0}}, "structure": {"cell": {"a": 5.751, "b": 7.904, "c": 5.516}, "sites": [["La", "4c", 0.0616, 0.25, 0.4843], ["Rh", "4a", 0, 0, 0], ["O", "4c", 0.4759, 0.25, 0.5966], ["O", "8d", 0.2004, 0.5493, 0.6951]], "relaxed_in": "r²SCAN", "starting_structure": "a measured one from the Crystallography Open Database"}, "ground_state": {"method": "r²SCAN", "program": "our DFT code", "energy_above_hull_meV_per_atom": 0, "magnetic_order": "none"}, "notes_on_the_results": {"notes": ["Aligned by the mean electrostatic potential, HSE06's valence-band top lies 1.00 eV below r²SCAN's, and its conduction-band bottom 0.32 eV above r²SCAN's, whose gap is 0.81 eV with the supercell's settings. Unless it is said below, a deep level stays put while those edges move, so its depth changes by that edge's shift.", "At a charge of −1, it has 2 Rh at 2.02 Å and 3 La at 2.34 to 2.70 Å, where O had 2 Rh at 2.07 Å and 3 La at 2.40 to 2.75 Å. At a charge of 0, with one unpaired electron and 88% of the atoms' spin on one N and two Rh, it has 2 Rh at 1.96 Å and 3 La at 2.45 to 2.77 Å, where O had 2 Rh at 2.07 Å and 3 La at 2.40 to 2.75 Å. At a charge of +1, with two unpaired electrons and 87% of the atoms' spin on one N and two Rh, it has 2 Rh at 1.92 Å and 3 La at 2.61 to 2.80 Å, where O had 2 Rh at 2.07 Å and 3 La at 2.40 to 2.75 Å.", "Where a closed shell's last filled and first empty orbitals lay close in energy and were at least partly localised, our DFT code relaxed it in r²SCAN both without spin and as a triplet. For the charge of +1, where they lay 0.16 eV apart, the triplet was then relaxed in VASP too, and there it lies 0.08 eV lower than the closed shell, and so takes its place. So the spin at +1 is unsure in r²SCAN. No state with opposed spins and no net moment was sought.", "The following capture's numbers are only for information, and aren't settled, since the energy of one of its two charges isn't. At a charge of −1 the defect can capture a hole from the valence-band top, which frees 1.56 eV. The atoms then move, by 2.4 amu^½ Å in mass-weighted distance, and give 0.35 eV to phonons, so the emission peaks at 1.21 eV. Of that relaxation, 0.09 eV is the correction for the cell's size, mostly for the ions' polarisation beyond it. The motion and its forces are only those within the cell. By the forces that set off that motion, the phonons' mean energy is 44 meV. That makes the band 0.29 eV wide at half its height in the cold, and 0.35 eV at 300 K. The classical barrier to capture and the Huang–Rhys factor are too sensitive to the small forces that were left on the initial structure to be given. Any error in HSE06's gap passes into these energies. Stiff modes rule the phonons' mean energy, so a Huang–Rhys factor made from it would be a lower bound. In our tests in GaN, this method's emission peaks were 0.15 to 0.9 eV too low.", "This method gives each carrier all of its band edge's move from r²SCAN to HSE06, or none of it, though a carrier may really take a part. Carriers that several atoms near the defect share are given none, which may leave the calculated state too low at a charge of +1 and 0. So the energy at a charge of +1 or 0 turns on that, and isn't settled. That leaves the list of stable charges, the formation energy in mid-gap and the levels (+1/0) and (0/−1) unsettled.", "Each charge's spin was chosen at a k-point that splits degenerate levels, and in PBEsol unless another came close there or a triplet was run as above, so a higher one may be the true one. Only the nearest neighbours are listed, so longer bonds may be left out.", "With two or more holes, this defect may have a lower structure than the search found, since the atoms around it can then bond or move in more ways than were tried. So the values that this is likeliest to change aren't given, and the others are for the structures that were found.", "The remaining notes are on the crystal's structure and ground state.", "Learned potentials relaxed some other structures of this formula and put them higher, and DFT didn't calculate them, so one may still be lower.", "In our tests on compounds of Rh, Ir, Pd, Pt or Au with oxygen or a halogen, so narrow a gap in r²SCAN was typically 45 to 65% narrower than HSE06's, which may itself be too wide."]}, "run_times": {"this_property": ["Our DFT code, r²SCAN single point (20 atoms, 36 k-points): 9 s on 4 vCPUs (AMD EPYC).", "Our DFT code, HSE06 single point with band energies (20 atoms, 64 k-points, bands at 1 k-point): 3.4 min on 16 vCPUs (AMD EPYC).", "Our DFT code, r²SCAN single point with band energies (20 atoms, 90 k-points, bands at 4 k-points): 16 s on 4 vCPUs (AMD EPYC).", "Our DFT code, r²SCAN DFPT Γ-point phonons, permittivity and Born charges with their ground state (20 atoms, 96 k-points, further k-points of its own for the field's response): 2.0 min on 16 vCPUs (AMD EPYC).", "pydefect, finite-size charge corrections, 19 runs: 1 to 4 s each on 4 vCPUs (AMD EPYC), summing to 49 s.", "Our DFT code, r²SCAN relaxation of a supercell's atoms, to compare its spins, 2 runs (80 atoms, 1 k-point): 2.3 min (2 steps) and 18 min (spin-polarised, 8 steps) on 4 vCPUs (Intel Xeon).", "Its runs, timed or not, include those on the perfect crystal, and any on an element, but not those behind its hull of competing phases."]}}